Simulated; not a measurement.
{"formula": "MgCdO2", "space_group": "R-3m", "property": "point defect", "of": {"defect": "Li on Mg's site"}, "method": {"name": "DD-RSH-CAM supercell at one k-point, with the atoms held where r²SCAN left them after a search in PBEsol, and corrected for its size", "program": "VASP 6.6.1, with our DFT code for the band gap and the permittivities, and pydefect 0.10.1 for the correction", "known_error": "Four deep acceptors' levels were 0.4 to 1.2 eV deeper than measured."}, "notes": ["Charges from +1 to −1 were calculated, in a supercell of 72 atoms whose images lie 9.5 Å apart. There, at one mean-value k-point, away from Γ, VASP relaxed nine defect structures with PBEsol, and then, with r²SCAN, the best at each charge that the defect held. A relaxation stops, often at its first step in the second functional, once it is predicted to gain under 4 meV more in the first or 8 meV in the second, and that gain is counted. One that runs out of steps may have up to 50 meV left. The size correction (after Kumagai and Oba) uses a static permittivity of 13.5 to 14.9 by axis.", "This Li has no valence electron left to give once the defect's charge is −1, so at +1 the further holes are on the host's atoms. Only the nearest neighbours are listed, so longer bonds may be left out.", "In our tests on nine oxides of Zn, Cd or main-group metals, DD-RSH-CAM's gap was always wider than the measured one, by 0.7 eV on average. So this gap may be too wide, and levels may lie nearer one edge or both than is given.", "The remaining notes are on the crystal's structure and ground state.", "The gap of an oxide of Zn, Cd, In or tetravalent Sn in r²SCAN is often half the real one."], "caution": "Some of these results are doubtful; see the notes after them.", "values": {"host_band_gap_eV": 4.03, "stable_charges": [1, -1], "further_charges_may_be_stable": true, "transition_levels": [{"charges": "+1/-1", "above_valence_band_eV": 1.24, "below_conduction_band_eV": 2.79}]}, "structure": {"cell": {"a": 3.139, "c": 15.717}, "sites": [["Mg", "3a", 0, 0, 0], ["Cd", "3b", 0, 0, 0.5], ["O", "6c", 0, 0, 0.2604]], "relaxed_in": "r²SCAN", "starting_structure": "a calculated one from the Open Quantum Materials Database"}, "ground_state": {"method": "r²SCAN", "program": "our DFT code", "energy_above_hull_meV_per_atom": 59, "magnetic_order": "none"}, "notes_on_the_results": {"notes": ["VASP then ran DD-RSH-CAM on three of the defect's structures and on the perfect cell, with the atoms held. Those are the states that were stable in r²SCAN or might become so, and the hybrid hasn't tested any other charge. The valence-band top is the perfect cell's highest level, moved by r²SCAN's step from its k-point to the true top, and the gap of 4.0 eV is DD-RSH-CAM's by our DFT code. DD-RSH-CAM's share of exact exchange falls from 100% at short range to 24% at long range, which is the inverse of the crystal's electronic permittivity, and is half way between at 0.3 Å.", "As the Fermi level rises through the gap, the defect's charge goes from +1 to −1. (+1/−1) lies 1.24 eV above the valence-band top and 2.79 eV below the conduction-band bottom. It takes more than one electron at once, but there the charge 0 lies 0.04 eV higher, so near that a negative U isn't shown.", "Counting from the valence-band top, the study from r²SCAN's energies, in HSE06's gap of 2.9 eV, has (+1/0) unsettled at 0.03 eV; (0/−1) at 0.70 eV. That puts (0/−1) 2.23 eV below HSE06's conduction-band bottom. That study's energy at a charge of 0 isn't plain r²SCAN's, whose self-interaction tends to spread a carrier. The trapped hole's energy is taken from its orbital, as calculated in the same structure without that carrier.", "At a charge of −1, it has 6 O at 2.21 to 2.24 Å, where Mg had 6 O at 2.14 Å. At a charge of +1, it has 6 O at 1.97 to 2.32 Å, where Mg had 6 O at 2.14 Å, and lies 0.3 Å off the site, and two O have formed a bond of 1.56 Å.", "At a charge of +1, DD-RSH-CAM leaves a force of 1.3 eV/Å, net of any in the perfect cell, on an atom, so that state might gain up to some tenths of an eV by relaxing. With self-interaction taken out, the study in r²SCAN traps a hole 0.70 eV from the valence-band top, at a charge of 0. Methods can differ by half an eV or more on such a carrier, even on one structure."]}, "run_times": {"this_property": ["Our DFT code, r²SCAN DFPT permittivity and Born charges with their ground state (4 atoms, 432 k-points, further k-points of its own for the field's response): 19 s on 4 vCPUs (AMD EPYC).", "Our DFT code, RPA@r²SCAN dielectric matrix at one q-point with its ground state (4 atoms, 16 k-points, 401 empty bands, 150 eV screening cutoff): 3 s on 4 vCPUs (AMD EPYC).", "Our DFT code, DD-RSH-CAM single point (4 atoms, 256 k-points): 13 s on 16 vCPUs (AMD EPYC).", "Our DFT code, DD-RSH-CAM's screened stand-in single point with band energies (4 atoms, 256 k-points, bands at 2 k-points): 17 s on 16 vCPUs (Intel Xeon).", "Our DFT code, r²SCAN single point (4 atoms, 256 k-points): 2 s on 4 vCPUs (Intel Xeon 6975P-C).", "Our DFT code, HSE06 single point with band energies (4 atoms, 256 k-points, bands at 2 k-points): 16 s on 16 vCPUs (AMD EPYC).", "Our DFT code, r²SCAN single point with band energies (4 atoms, 500 k-points, bands at 4 k-points): 9 s on 4 vCPUs (Intel Xeon Platinum 8124M).", "Our DFT code, r²SCAN DFPT Γ-point phonons, permittivity and Born charges with their ground state (4 atoms, 432 k-points, further k-points of its own for the field's response): 20 s on 4 vCPUs (Intel Xeon 6975P-C).", "pydefect, finite-size charge corrections, 16 runs: 2 to 4 s each on 4 vCPUs, summing to 37 s.", "Its runs, timed or not, include those on the perfect crystal, and the semilocal search for the defect's structures."]}}